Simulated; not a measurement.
{"formula": "SrMg11Al", "space_group": "C2/m", "property": "Bader charges", "method": {"name": "r²SCAN, with Bader's analysis of the density", "program": "our DFT code", "known_error": "In our tests on over 100 crystals, our DFT code's and VASP's mean charges of an element differed by 0.01 e in the median, and by about 0.3 e at most, in perchlorates, where our DFT code's match a calculation with all the electrons."}, "notes": ["A Bader charge is not an oxidation state: in a salt it's usually smaller, and in an alloy it also counts how the atoms share the space.", "Our own script averages the atoms' charges, and gives any maximum of the density on a bond between two like atoms of a non-metal or metalloid to those atoms.", "Electrons between the atoms, as in an electride, count as an atom's unless the density has a maximum there."], "caution": "Some of these results are doubtful; see the notes after them.", "structure": {"cell": {"a": 5.859, "b": 14.633, "c": 7.836, "beta": 111.29}, "sites": [["Sr", "2a", 0, 0, 0], ["Mg", "2c", 0, 0, 0.5], ["Mg", "4e", 0.25, 0.25, 0], ["Mg", "8j", 0.106, 0.3925, 0.2218], ["Mg", "8j", 0.1785, 0.1753, 0.3577], ["Al", "2d", 0, 0.5, 0.5]], "relaxed_in": "r²SCAN", "starting_structure": "a calculated one from the Alexandria database"}, "values": {"mean_charges_e": {"Sr": 1.26, "Mg": null, "Al": -4.68}, "mean_basin_volumes_Å3": {"Sr": 22.8, "Mg": 17.1, "Al": 67.5}, "electrons_outside_the_atoms_per_formula_unit": null}, "ground_state": {"method": "r²SCAN", "program": "our DFT code", "energy_above_hull_meV_per_atom": 10, "magnetic_order": "none"}, "notes_on_the_results": {"notes": ["The density has maxima away from the nuclei, whose 3.44 electrons per formula unit belong to no atom.", "Some are so faint that a small change of the density could remove them. Mg has +0.62 e with them and about +0.31 without, so its charge is not settled.", "The basins leave out 11% of the cell, where the density is under 0.001 electrons per bohr³ or belongs to no atom."]}, "run_times": {"this_property": ["Our DFT code, r²SCAN single point with Bader charges (13 atoms, 375 k-points): 30 s on 16 vCPUs (AMD EPYC)."]}}